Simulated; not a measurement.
{"formula": "Ba4CrTa3O12", "space_group": "Im-3m", "property": "relaxed structure and formation energy", "method": {"name": "r²SCAN+U (U = 1 eV on Cr)", "program": "dft", "known_error": "On oxides and halides with a U in our tests, it missed measured formation enthalpies by 0.03 eV per atom and volumes by 1% on average. Its competing phases and elements may have used any of our builds. Put on one zero, their energies agreed within 0.13 meV per atom in nine of ten, but about one magnetic run in fifty ended in another state."}, "notes": ["A learned potential took the relaxation's first steps, and DFT finished it. No distortion of lower symmetry was looked for, except any that an order of spins or orbitals brings, so the crystal may be unstable against one.", "The values with spin–orbit coupling rest on a further run, with no atom moved and the spins started along c. All the others leave it out.", "The hull is built from a list of measured and predicted phases of these elements, in the same method. Most of those were relaxed by a learned potential and then loosely by DFT, which in a few left the potential's cell as it was.", "The energies of the metals with a U, and of O₂, F₂ and Cl₂, each have a shift that is fitted to measured formation enthalpies.", "The states at the Fermi level are averaged over about 0.1 eV.", "A label such as O1 counts that element's sites, in the structure's order.", "The formation energy is relative to bcc Ba, Cr's fitted energy, bcc Ta and O₂'s fitted energy.", "Our list of phases has no other structure of this formula, so none was compared.", "r²SCAN+U can choose the wrong magnetic order, or give one to a crystal that really has none."], "caution": "Some of these results are doubtful; see the notes after them.", "values": {"formation_energy_eV_per_atom": -3.19, "energy_above_hull_meV_per_atom": 65, "band_gap_eV": 0.0, "states_at_fermi_level_per_eV_per_atom": 0.18, "unenhanced_sommerfeld_coefficient_mJ_per_K2_per_mol_of_atoms": 0.42, "density_g_per_cm3": 8.25, "volume_Å3_per_atom": 13.44, "magnetic_order": "ferromagnetic", "kind_of_order_is_decided_in_this_method": true, "net_moment_μB_per_formula_unit": 1.0, "formation_energy_with_spin_orbit_eV_per_atom": -3.189, "band_gap_with_spin_orbit_eV": 0.0, "states_at_fermi_level_with_spin_orbit_per_eV_per_atom": 0.19, "dimensions_of_bonding": 3, "is_polar": false, "nearest_neighbours_Å": {"Ta–O": 2.01, "Cr–O": 2.05, "Ba–O": 2.87}, "neighbours": {"Ba": "12 O (6 at 2.87 and 6 at 2.88 Å) [BaO₁₂ cuboctahedron]", "Cr": "6 O at 2.05 Å [CrO₆ octahedron]", "Ta": "6 O (2 at 2.01 and 4 at 2.03 Å) [TaO₆ octahedron]", "O1": "2 Ta at 2.03 Å (180° apart) and 4 Ba at 2.87 Å", "O2": "1 Ta at 2.01 Å, 1 Cr at 2.05 Å (Ta–O–Cr 180°) and 4 Ba at 2.88 Å"}, "shortest_distances_of_other_pairs_Å": {"Ba–Cr": 3.52, "Ba–Ta": 3.52}, "lowest_mixture_of_other_formulas": [{"formula": "Ba5Ta4O15", "space_group": "P-3m1", "share_of_atoms": 0.8, "formation_energy_eV_per_atom": -3.408, "structure_is_from": "the Materials Project"}, {"formula": "Ba2CrTaO6", "space_group": "P6_3/mmc", "share_of_atoms": 0.167, "formation_energy_eV_per_atom": -3.176, "structure_is_from": "the Materials Project"}, {"formula": "Cr", "share_of_atoms": 0.033}], "energy_above_that_mixture_meV_per_atom": 65}, "structure": {"cell": {"a": 8.132}, "sites": [["Ba", "8c", 0.25, 0.25, 0.25], ["Cr", "2a", 0, 0, 0], ["Ta", "6b", 0, 0.5, 0.5], ["O", "12d", 0.25, 0, 0.5], ["O", "12e", 0.2524, 0, 0]], "relaxed_in": "r²SCAN+U (U = 1 eV on Cr)", "before_relaxation": {"source": "a calculated one from the Alexandria database", "space_group": "Im-3m", "cell": {"a": 8.259}, "sites": [["Ba", "8c", 0.25, 0.25, 0.25], ["Cr", "2a", 0, 0, 0], ["Ta", "6b", 0, 0.5, 0.5], ["O", "12d", 0.25, 0, 0.5], ["O", "12e", 0.2581, 0, 0]]}}, "notes_on_the_results": {"notes": ["Through its 12 O, Ba shares faces with 6 Ba, 2 Cr and 6 Ta, and corners with 12 Ba. Through its 6 O, Cr shares faces with 8 Ba, and corners with 6 Ta. Through its 6 O, Ta shares faces with 8 Ba, and corners with 2 Cr and 4 Ta (Ta–O–Ta 180°).", "The lowest calculated mixture of competing phases rests on the fitted energy of Cr, with which that metal's compounds are usually off by 0.1 eV for each of its atoms, and seldom by over 0.3. Alloys and other metal-rich compounds of Cr are left out in r²SCAN+U, and one of them might lower the mixture.", "Occupations of the d shells' natural orbitals, out of 1 for each spin, with U = 1 eV on Cr: Cr, majority 0.98 × 3, 0.27 × 2 and minority 0.21 × 2, 0.16 × 3.", "The electrons with a U may settle in several states, and this is the lowest that a search found in this cell.", "Its Fermi level lies about 1.0 eV above a gap of about 2.1 eV, with 2 electrons between them for every 20 atoms.", "The crystal comes out as a metal with its U, which suits insulators: a U favours moments, and an order of charges or orbitals that would open a gap can be missed."]}, "run_times": {"relaxation_and_ground_state": ["The learned potential PET-OMat, first guess at the structure, which DFT may not use (20 atoms): 8 s on 4 vCPUs (AMD EPYC).", "r²SCAN+U single point (20 atoms, 32 k-points, spin-polarised): 56 s on 4 vCPUs (Intel Xeon).", "r²SCAN+U search for the lowest filling of the orbitals, 3 runs (20 atoms, 2×2×2 k-mesh, spin-polarised, light settings): 15 s to 3.5 min each on 4 vCPUs (Intel Xeon), summing to 5.5 min.", "r²SCAN+U single point, 14 runs (20 atoms): from 11 s (3×3×3 k-mesh, spin-polarised, light settings) to 44 s (32 k-points, spin-polarised) on 4 vCPUs (Intel Xeon), summing to 6.2 min.", "r²SCAN+U single point, 4 runs (spin-polarised): from 26 s (40 atoms, 32 k-points, light settings) to 51 s (80 atoms, 16 k-points, light settings) on 16 vCPUs (Intel Xeon), summing to 2.3 min.", "r²SCAN+U relaxation, 5 runs (spin-polarised): from 20 s (20 atoms, 192 k-points, 7 steps) to 68 s (40 atoms, 5×5×5 k-mesh, 6 steps) on 16 vCPUs, summing to 3.7 min.", "r²SCAN+U relaxation, 2 runs (40 atoms, spin-polarised): 9.6 min (5×5×5 k-mesh, 8 steps) and 10 min (180 k-points, 5 steps) on 32 vCPUs (Intel Xeon).", "r²SCAN+U single point with band energies, 2 runs (20 atoms, 7×7×7 k-mesh, spin-polarised): 11 s (bands at 19 k-points) and 20 s (bands at 50 k-points) on 16 vCPUs.", "r²SCAN+U single point with density of states (20 atoms, 4×4×4 k-mesh, 8×8×8 k-mesh for the density of states, spin-polarised): 21 s on 16 vCPUs (Intel Xeon).", "r²SCAN+U+SOC single point with density of states (20 atoms, 4×4×4 k-mesh, 8×8×8 k-mesh for the density of states): 65 s on 16 vCPUs (Intel Xeon).", "Together these used 13 vCPU-hours."]}}